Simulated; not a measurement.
{"formula": "Zr3O", "space_group": "R32", "property": "surface energy and work function", "of": {"face": "(1 1 -2 6)", "terminations": ["half a plane of O, with 3 Zr at 1.04 Å beneath it as cut", "half a plane of O, with 3 Zr at 1.04 Å beneath it as cut"]}, "method": {"name": "r²SCAN on a slab", "program": "dft", "known_error": "In our r²SCAN tests, work functions were 0.2 eV too low on average and up to 0.7 (37 faces of 16 crystals), and five elements' mean surface energies within 21% of measurement; compounds' are untested."}, "notes": ["The surface stress is rough: in our test on one face of a metal, it went from 0.8 to 1.9 N/m with the mesh and the thickness.", "The cut leaves half of one plane on each side, and a face that ends in a whole plane can have very different values.", "The cut breaks 36.3 Zr–Zr (3.17 to 3.35 Å) and 8.6 Zr–O (2.27 Å) bonds per nm², for the two new faces together.", "The slab's two sides end in the same planes, but their atoms may lie differently, so its energy and stress are their means, and any pair of numbers has one for each.", "The slab is bare and stoichiometric. A learned potential (PET-OMat) chose its cut and starting positions, from which r²SCAN relaxed it, with its middle held. A reconstruction may have been missed, and no other thickness was tried."], "structure": {"cell": {"a": 5.654, "c": 31.167}, "sites": [["Zr", "9d", 0.3402, 0, 0], ["Zr", "9e", 0.3426, 0, 0.5], ["Zr", "18f", 0.0011, 0.6592, 0.0836], ["O", "6c", 0, 0, 0.2085], ["O", "6c", 0, 0, 0.3748]], "relaxed_in": "r²SCAN", "starting_structure": "a calculated one from the Materials Project", "slab": {"atoms": 80, "thickness_A": 12.4, "surface_cell": {"a": 9.79, "b": 12.27, "gamma": 74.6}}}, "values": {"mean_surface_energy_J_per_m2": 1.81, "work_function_eV": [3.67, 3.7], "mean_tensile_surface_stress_averaged_over_directions_N_per_m": 1.8, "outer_atoms_move_out_from_slab_middle_A": [{"O": -0.27}, {"O": -0.3}]}, "ground_state": {"method": "r²SCAN", "program": "dft", "energy_above_hull_meV_per_atom": 0, "magnetic_order": "none"}, "notes_on_the_results": {"notes": ["Another cut of this face gives 1.81 J/m², as the mean of its two sides."]}, "run_times": {"this_property": ["The learned potential PET-OMat, screening and relaxations of candidate slabs, 4 runs: from 70 s (at most 112 atoms, 1 face) to 4.8 min (at most 190 atoms, 1 face) on 16 vCPUs (AMD EPYC), summing to 12 min.", "r²SCAN relaxation in a fixed cell, 5 runs (cell with vacuum): from 43 s (16 atoms, 49 k-points, 6 steps) to 1.9 h (112 atoms, 14 k-points, 7 steps) on 16 vCPUs (AMD EPYC), summing to 3.1 h.", "r²SCAN single point, 7 runs: from 9 s (16 atoms, 100 k-points, cell with vacuum) to 14 min (80 atoms, 30 k-points, cell with vacuum) on 16 vCPUs (AMD EPYC), summing to 29 min.", "r²SCAN single point (112 atoms, 20 k-points, cell with vacuum): 13 min on 32 vCPUs (AMD EPYC).", "Together these used 67 vCPU-hours.", "These runs were for 5 cuts of its faces together."]}}